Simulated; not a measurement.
{"conductor": "Rh (fcc)", "space_group": "Fm-3m (225)", "shape": "a free-standing (110) film", "atoms_in_the_bare_cut's_repeat": "Rh13", "nominal_thickness_nm_at_r²SCAN's_lattice": 1.75, "series": ["The (110) films of Rh (fcc)", "Conductors' bare films of about 1.8 nm in thickness"], "about": "The ballistic conductance counts the channels that are open along the current, with the atoms at rest. It's the most that this perfect periodic structure could pass, with ideal contacts, and isn't a resistivity: a real line conducts far less once it's longer than a mean free path, and roughness can scatter its surface's states most.", "method": "Plane-wave PAW DFT in VASP, in r²SCAN, PBEsol, RPBE and PBEsol+SOC, at 450 eV, with the datasets Rh_pv, about 15 Å of vacuum and no dipole correction. The structure is r²SCAN's, and in PBEsol and RPBE it's scaled evenly to that method's own bulk volume, without being relaxed again. PBEsol+SOC adds spin–orbit coupling to PBEsol's converged potential, without further self-consistency. The self-consistent run, which gives the work function, has a Gaussian smearing of 0.06 eV, and k-points that span 60 Å or more. In its fixed potential we took the bands and their slopes at 204 k-points in r²SCAN. Our own script then continued each level linearly across its cell of that mesh, found the chemical potential at 300 K, and averaged the number of open channels over the electrons' energies. The bulk's values are calculated likewise, along the same direction. The nominal thickness is that of a layer that holds the conductor's atoms at the bulk's mean volume for an atom. The excess energy is at 0 K, over as much of the bulk crystal as its atoms make. 1 fΩ m² is 10⁻¹⁵ Ω m², and one quantum is 77.5 µS.", "structure_found_by": "It's a flat cut through the crystal. It keeps r²SCAN's bulk lattice along its plane, in the shortest repeat. PBEsol relaxed all its atoms, both as cut and from a shaken start with no symmetry. The shaken one ended no lower, to within 6 meV, so r²SCAN then relaxed the other. Longer repeats and other packings weren't searched, so it needn't be the lowest form, and a real film might reconstruct or break up. r²SCAN's relaxation has 0.1 eV of smearing, and k-points that span 40 Å or more. With those it also tried a start with parallel moments and one with mixed signs. The cell is 0.020 eV lower with moments, so it was relaxed again with them, and the other methods start from those. Each method's final run also started from larger moments, whose state is taken, with no further relaxation, if it's over 3 meV lower. Another magnetic order may be lower still.", "tests": "Our sums gave free electrons' exact conductance within 1% in one, two and three dimensions, but they can miscount at a node or a small gap, usually upwards, unless the mesh there is very fine. Several metals' bulk conductances are within about 1% of those that a second code, our DFT code, gave by another method, and CoSi's and CuAl2's within 3%. A finer mesh moved most tested bulks' by at most about 1%. In seven films, of Cu, Ru, Mo, NiAl, MoP, CoSi and NbAs, a cutoff of 600 eV, 5 Å more vacuum, denser k-points or a finer mesh for the bands moved r²SCAN's conductance by at most 1.1%, its excess energy by 0.4% and its work function by 0.03 eV (0.7%). ", "lab_check": "The conductance hasn't been checked against measurements. The work functions missed our check, on 24 clean faces of ten elements, in films of 1.5 nm or more, against Derry, Kern and Worth's recommended values (as arXiv:1902.07811 quotes them). On average r²SCAN's were 0.28 eV (5.9%) off, PBEsol's 0.20 eV (4.2%) and RPBE's 0.41 eV (8.7%), mostly too low, where our mark was 5%. Their changes between faces were 38 to 43% off, against a mark of 35%, though about 89% had the right sign.", "doubts": ["Some of these results are doubtful; see the notes after them."], "results": {"r²SCAN": {"ballistic_conductance_along": {"[1-10]": {"in_quanta_of_2e2_over_h_per_nm_of_width": 34.2, "per_area_of_the_cross_section_per_fOhm_m2": 1.51, "the_bulk's_per_fOhm_m2": 2.31, "over_the_bulk's": 0.654, "quanta_with_the_chemical_potential_shifted_by_eV": {"-0.2": 36.8, "-0.1": 36.2, "+0.1": 34.9, "+0.2": 34.5}, "percent_in_the_up_spin": 50, "conductivity_over_the_bulk's_if_all_states_had_one_lifetime": 0.512}, "[001]": {"in_quanta_of_2e2_over_h_per_nm_of_width": 25.5, "per_area_of_the_cross_section_per_fOhm_m2": 1.13, "the_bulk's_per_fOhm_m2": 2.38, "over_the_bulk's": 0.475, "quanta_with_the_chemical_potential_shifted_by_eV": {"-0.2": 31.2, "-0.1": 28.0, "+0.1": 26.6, "+0.2": 27.7}, "percent_in_the_up_spin": 50, "conductivity_over_the_bulk's_if_all_states_had_one_lifetime": 0.269}}, "density_of_states_at_the_chemical_potential_per_eV_and_atom_of_the_conductor": 1.22, "the_bulk's_density_of_states": 1.23, "work_function_eV": 4.6, "excess_energy_eV_per_atom": 0.254, "excess_energy_per_nominal_surface_J_m2": 2.58, "moments_in_the_atoms'_spheres_muB": {"least": -0.79, "most": 0.79, "sum": 0.0}}, "PBEsol": {"lengths_scaled_by": 0.9935, "ballistic_conductance_along": {"[1-10]": {"in_quanta_of_2e2_over_h_per_nm_of_width": 37.6, "per_area_of_the_cross_section_per_fOhm_m2": 1.68, "the_bulk's_per_fOhm_m2": 2.33, "over_the_bulk's": 0.721, "quanta_with_the_chemical_potential_shifted_by_eV": {"-0.2": 37.1, "-0.1": 38.6, "+0.1": 38.1, "+0.2": 41.2}, "conductivity_over_the_bulk's_if_all_states_had_one_lifetime": 0.564}, "[001]": {"in_quanta_of_2e2_over_h_per_nm_of_width": 32.3, "per_area_of_the_cross_section_per_fOhm_m2": 1.44, "the_bulk's_per_fOhm_m2": 2.39, "over_the_bulk's": 0.602, "quanta_with_the_chemical_potential_shifted_by_eV": {"-0.2": 30.9, "-0.1": 32.3, "+0.1": 34.6, "+0.2": 39.5}, "conductivity_over_the_bulk's_if_all_states_had_one_lifetime": 0.384}}, "density_of_states_at_the_chemical_potential_per_eV_and_atom_of_the_conductor": 1.36, "the_bulk's_density_of_states": 1.24, "work_function_eV": 4.77, "excess_energy_eV_per_atom": 0.276, "excess_energy_per_nominal_surface_J_m2": 2.85, "moments_in_the_atoms'_spheres_muB": "none"}, "RPBE": {"lengths_scaled_by": 1.0128, "ballistic_conductance_along": {"[1-10]": {"in_quanta_of_2e2_over_h_per_nm_of_width": 36.8, "per_area_of_the_cross_section_per_fOhm_m2": 1.61, "the_bulk's_per_fOhm_m2": 2.26, "over_the_bulk's": 0.712, "quanta_with_the_chemical_potential_shifted_by_eV": {"-0.2": 36.7, "-0.1": 38.3, "+0.1": 38.0, "+0.2": 41.7}, "conductivity_over_the_bulk's_if_all_states_had_one_lifetime": 0.554}, "[001]": {"in_quanta_of_2e2_over_h_per_nm_of_width": 32.2, "per_area_of_the_cross_section_per_fOhm_m2": 1.41, "the_bulk's_per_fOhm_m2": 2.33, "over_the_bulk's": 0.606, "quanta_with_the_chemical_potential_shifted_by_eV": {"-0.2": 29.3, "-0.1": 32.0, "+0.1": 35.3, "+0.2": 39.9}, "conductivity_over_the_bulk's_if_all_states_had_one_lifetime": 0.394}}, "density_of_states_at_the_chemical_potential_per_eV_and_atom_of_the_conductor": 1.53, "the_bulk's_density_of_states": 1.38, "work_function_eV": 4.48, "excess_energy_eV_per_atom": 0.214, "excess_energy_per_nominal_surface_J_m2": 2.12, "moments_in_the_atoms'_spheres_muB": "none"}, "PBEsol+SOC": {"lengths_scaled_by": 0.9935, "ballistic_conductance_along": {"[1-10]": {"in_quanta_of_2e2_over_h_per_nm_of_width": 35.6, "per_area_of_the_cross_section_per_fOhm_m2": 1.59, "the_bulk's_per_fOhm_m2": 2.28, "over_the_bulk's": 0.695, "quanta_with_the_chemical_potential_shifted_by_eV": {"-0.2": 35.5, "-0.1": 36.5, "+0.1": 36.0, "+0.2": 38.4}, "conductivity_over_the_bulk's_if_all_states_had_one_lifetime": 0.524}, "[001]": {"in_quanta_of_2e2_over_h_per_nm_of_width": 28.8, "per_area_of_the_cross_section_per_fOhm_m2": 1.28, "the_bulk's_per_fOhm_m2": 2.35, "over_the_bulk's": 0.547, "quanta_with_the_chemical_potential_shifted_by_eV": {"-0.2": 27.9, "-0.1": 29.2, "+0.1": 29.8, "+0.2": 34.2}, "conductivity_over_the_bulk's_if_all_states_had_one_lifetime": 0.322}}, "density_of_states_at_the_chemical_potential_per_eV_and_atom_of_the_conductor": 1.37, "the_bulk's_density_of_states": 1.24}}, "agreement_on_the_conductance_per_area": {"[1-10]": {"range_across_methods_as_percent_of_their_mean": 10, "it_is": "below the bulk's in every method"}, "[001]": {"range_across_methods_as_percent_of_their_mean": 24, "it_is": "below the bulk's in every method"}}, "inside_the_film": {"about": "In r²SCAN. The shares of the conductance along [1-10] weigh each state by its projections on the atoms' spheres, which favour d orbitals.", "layers": 13, "spacings_of_the_top_layers_in_the_bulk_and_here_A": [[1.345, 1.192], [1.345, 1.403], [1.345, 1.346]], "percent_of_the_conductance_by_layer_from_the_top": [["Rh", 8.0], ["Rh", 7.7], ["Rh", 7.1], ["Rh", 8.4], ["Rh", 7.2], ["Rh", 7.4], ["Rh", 8.5], ["Rh", 7.4], ["Rh", 7.2], ["Rh", 8.4], ["Rh", 7.1], ["Rh", 7.7], ["Rh", 8.0]]}, "structure_in_r²SCAN": {"repeat_A": [[2.6902, 0.0, 0.0], [0.0, 3.8045, 0.0]], "currents'_directions": {"[1-10]": [1.0, 0.0, 0.0], "[001]": [0.0, 1.0, 0.0]}, "atoms_A": [["Rh", 0.0, 0.0, 7.588], ["Rh", 1.345, 1.902, 8.781], ["Rh", 0.0, 0.0, 10.183], ["Rh", 1.345, 1.902, 11.53], ["Rh", 0.0, 0.0, 12.841], ["Rh", 1.345, 1.902, 14.21], ["Rh", 0.0, 0.0, 15.55], ["Rh", 1.345, 1.902, 16.89], ["Rh", 0.0, 0.0, 18.259], ["Rh", 1.345, 1.902, 19.57], ["Rh", 0.0, 0.0, 20.917], ["Rh", 1.345, 1.902, 22.319], ["Rh", 0.0, 0.0, 23.512]], "their_moments_muB": [0.75, 0.43, 0.0, 0.01, 0.0, -0.03, 0.0, 0.03, 0.0, -0.01, 0.0, -0.43, -0.75]}, "notes_on_the_results": {"doubts": ["It has moments in r²SCAN, unlike the bulk in these runs. r²SCAN tends to overestimate a metal's moments, so they may be too large or spurious.", "The methods differ by over half on the largest moment, which is part of their spread."]}, "run_times": ["r²SCAN relaxation of a bulk crystal, in VASP, 2 runs (1 atoms): 15 to 30 s each on 16 vCPUs (AMD EPYC).", "r²SCAN bands of a bulk crystal, in VASP (1 atoms): 231 s on 16 vCPUs (Intel Xeon).", "PBEsol relaxation of a bulk crystal, in VASP, 2 runs (1 atoms): 5 to 12 s each on 16 vCPUs (AMD EPYC).", "PBEsol bands of a bulk crystal, in VASP (1 atoms): 99 s on 16 vCPUs (AMD EPYC).", "RPBE relaxation of a bulk crystal, in VASP, 2 runs (1 atoms): 14 to 16 s each on 16 vCPUs (AMD EPYC).", "RPBE bands of a bulk crystal, in VASP (1 atoms): 103 s on 16 vCPUs (AMD EPYC).", "PBEsol bands with spin–orbit coupling of a bulk crystal, in VASP (1 atoms): 323 s on 16 vCPUs (AMD EPYC).", "PBEsol relaxation of a film, in VASP, 2 runs (13 atoms): 339 to 1,467 s each on 16 vCPUs (Intel Xeon).", "r²SCAN relaxation of a film, in VASP, 2 runs (13 atoms): 2,108 to 2,334 s each on 16 vCPUs (AMD EPYC, Intel Xeon).", "r²SCAN single point of a film, in VASP, 3 runs (13 atoms): 1,443 to 3,408 s each on 16 vCPUs (AMD EPYC, Intel Xeon).", "r²SCAN bands of a film, in VASP (13 atoms): 7,061 s on 16 vCPUs (AMD EPYC).", "r²SCAN single point of a bulk crystal, in VASP (1 atoms): 80 s on 16 vCPUs (AMD EPYC).", "PBEsol bands of a film, in VASP (13 atoms): 2,533 s on 16 vCPUs (AMD EPYC).", "PBEsol single point of a film, in VASP (13 atoms): 1,466 s on 16 vCPUs (AMD EPYC).", "PBEsol single point of a bulk crystal, in VASP (1 atoms): 42 s on 16 vCPUs (Intel Xeon).", "RPBE bands of a film, in VASP (13 atoms): 2,698 s on 16 vCPUs (AMD EPYC).", "RPBE single point of a film, in VASP (13 atoms): 850 s on 16 vCPUs (Intel Xeon).", "RPBE single point of a bulk crystal, in VASP (1 atoms): 30 s on 16 vCPUs (AMD EPYC).", "PBEsol bands with spin–orbit coupling of a film, in VASP (13 atoms): 3,192 s on 16 vCPUs (Intel Xeon)."]}